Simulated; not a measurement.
{"formula": "UH12C8O6", "space_group": "P-1", "property": "band gap", "method": {"name": "HSE06, without phonons or spin–orbit coupling, but for the values that name the coupling", "program": "dft"}, "notes": ["The change that spin–orbit coupling makes to the gap is from HSE06 made self-consistent with it.", "Coordinates of k are in the reciprocal axes of the conventional cell."], "values": {"band_gap_eV": 4.46, "gap_type": "indirect, but nearly direct", "valence_top_at": "zone-boundary point k = (0, 0, 0.5)", "conduction_bottom_at": "zone-boundary point k = (0.5, 0, 0.5)", "least_direct_gap_eV": 4.48, "least_direct_gap_at": "zone-boundary point k = (0, 0, 0.5)", "band_gap_with_spin_orbit_eV": 4.22, "gap_type_with_spin_orbit": "direct, or nearly so", "least_direct_gap_with_spin_orbit_eV": 4.22}, "structure": {"cell": {"a": 4.365, "b": 5.372, "c": 10.487, "alpha": 80.05, "beta": 80.95, "gamma": 85.37}, "sites": [["U", "1a", 0, 0, 0], ["H", "2i", 0.1954, 0.7815, 0.6845], ["H", "2i", 0.2144, 0.5681, 0.3398], ["H", "2i", 0.213, 0.1805, 0.5163], ["H", "2i", 0.2975, 0.5913, 0.5626], ["H", "2i", 0.3056, -0.0017, 0.3908], ["H", "2i", 0.3145, 0.3812, 0.2198], ["C", "2i", 0.3932, 0.6966, 0.6264], ["C", "2i", 0.4092, 0.096, 0.456], ["C", "2i", 0.416, 0.4822, 0.2838], ["C", "2i", 0.4157, 0.3063, 0.8027], ["O", "2i", 0.0502, 0.738, 0.9161], ["O", "2i", 0.149, 0.2553, 0.7877], ["O", "2i", 0.4654, 0.8295, 0.1016]], "relaxed_in": "r²SCAN+rVV10", "starting_structure": "a measured one from the Crystallography Open Database"}, "ground_state": {"method": "r²SCAN+rVV10", "program": "dft", "energy_above_hull_meV_per_atom": 107, "band_gap_eV": 2.72, "band_gap_with_spin_orbit_eV": 2.41, "magnetic_order": "none"}, "notes_on_the_results": {"notes": ["A uranyl group also absorbs light from about 2.5 eV (Skrodzki et al., 2018, Sci. Rep. 8, 11629), by an excitation within the group, which a band gap leaves out.", "The remaining notes are on the crystal's structure and ground state.", "Its volume ends 6% smaller than in the measured structure from which it began. The calculation leaves out thermal and zero-point expansion."]}, "run_times": {"this_property": ["HSE06 single point with band energies, 2 runs (27 atoms): 56 s (18 k-points, bands at 3 k-points) and 4.8 min (50 k-points, bands at 9 k-points) on 16 vCPUs (AMD EPYC).", "HSE06+SOC single point with band energies (27 atoms, 18 k-points, bands at 3 k-points): 5.3 min on 16 vCPUs (AMD EPYC).", "Together these used 2.9 vCPU-hours."]}}